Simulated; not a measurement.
{"formula": "RbNa2CrO4", "space_group": "I-42m", "property": "refractive index and optical absorption", "method": {"name": "r²SCAN+U by independent particles, moved to HSE06's gap, without excitons, local fields, phonons or spin–orbit coupling", "program": "dft", "known_error": "We have no test on magnets, and in our tests on 54 other crystals with direct gaps over 1.2 eV, it missed the refractive index measured below the gap by 3% on average."}, "notes": ["The onsets share the error of HSE06's gap. In our tests on 44 magnetic insulators of 3d metals, HSE06 missed the measured gap, mostly an edge of absorption, by 0.7 eV on average, and was usually too wide.", "The remaining notes are on the crystal's structure and ground state.", "r²SCAN+U can choose the wrong magnetic order, or give one to a crystal that really has none."], "caution": "Some of these results are doubtful; see the notes after them.", "structure": {"cell": {"a": 5.781, "c": 7.431}, "sites": [["Rb", "2a", 0, 0, 0], ["Na", "4d", 0, 0.5, 0.25], ["Cr", "2b", 0, 0, 0.5], ["O", "8i", 0.1685, 0.1685, 0.3647]], "relaxed_in": "r²SCAN+U (U = 1 eV on Cr)", "starting_structure": "a calculated one, made by putting other elements into a structure from the Materials Project or the Crystallography Open Database and relaxing it with the learned potential PET-OMat"}, "values": {"refractive_index_at_long_wavelengths": 1.73, "electronic_permittivity": 3.0, "refractive_index_at_589_nm": 1.77, "refractive_index_at_589_nm_by_polarisation": {"across c": 1.78, "along c": 1.75}, "birefringence_at_long_wavelengths": 0.02, "birefringence_at_589_nm": 0.03, "abbe_number": null, "onset_of_direct_absorption_at_1_per_μm_eV": 4.2, "onset_above_band_gap_eV": 1.76, "onset_of_direct_absorption_at_10_per_μm_eV": 4.24, "direct_absorption_at_589_nm_per_μm": 0, "efficiency_of_an_ideal_solar_cell_0.5_μm_thick_by_direct_absorption_percent": 0.5}, "ground_state": {"method": "r²SCAN+U", "program": "dft", "energy_above_hull_meV_per_atom": 6, "magnetic_order": "antiferromagnetic"}, "notes_on_the_results": {"notes": ["Every transition is moved up by 1.81 eV, which makes the least direct gap 2.58 eV, as in HSE06. The band gap in HSE06 is 2.44 eV, and without phonons nothing is absorbed between the two.", "The transition across r²SCAN+U's least direct gap is forbidden or nearly so: its Kane energy 2|p|²/m is under 0.01 eV. No transition at that point up to 3.0 eV higher has a mean Kane energy of 1 eV.", "Direct absorption that is under 1 per μm, but can still matter in a thick piece, begins at the least direct gap of 2.58 eV.", "Some polarisation reaches 1 per μm at 4.20 eV, but from 4.53 to 4.68 eV none does, and only at 4.70 eV do they all. By axis, it is first reached at 4.20 eV across c and 4.68 eV along c. In between, the strongest absorption falls back to 0.01 per μm, at 4.60 eV.", "Up to 10 eV, the mean ε₂, smoothed by 0.1 eV, has 6 peaks, of which the lowest in energy and the most prominent are 0.77 at 4.3 eV, 2.5 at 5.1 eV, 5.5 at 8.6 eV and 5.4 at 9.3 eV.", "The mean index rises by 0.0286 from 656 to 486 nm, for an Abbe number of 26.8, which doesn't count, since the crystal absorbs at or near those wavelengths.", "Sunlight (AM1.5G) offers 7.0 mA/cm² above the band gap of 2.44 eV, of which a film 500 nm thick on a mirror, with no reflection at its front, absorbs 0.2 by direct transitions. With only the radiative loss of a perfect absorber with that gap, a film's efficiency would be 0.5%. That is as uncertain as the absorption near the edge.", "The shift exceeds the gap that it corrects, so the strength of the absorption near the edge is uncertain. Where that absorption is strong, the index is uncertain too, even at long wavelengths. In a magnet one shift for all transitions is crude, and those within an ion's own shell, which colour many such crystals, are missing.", "A weaker band lies below the main absorption, and the onset at 1 per μm may be either's.", "The remaining notes are on the crystal's structure and ground state.", "In our tests on oxides of tetravalent or pentavalent Cr, so narrow a gap in r²SCAN with a U was typically a quarter of HSE06's. So it may be several times too narrow, though the only one that we could set against measurement was too wide."]}, "run_times": {"this_property": ["HSE06 single point with band energies (16 atoms, 32 k-points, bands at 1 k-point, spin-polarised): 94 s on 16 vCPUs (Intel Xeon).", "r²SCAN+U single point with independent-particle optics (16 atoms, 150 k-points, 75-point k-mesh for the optics, 127 bands, k·p interpolation between the k-points, spin-polarised): 99 s on 4 vCPUs (Intel Xeon).", "r²SCAN+U single point with independent-particle optics (16 atoms, 150 k-points, 1 k-point for the optics, 32 empty bands, spin-polarised): 1.7 min on 4 vCPUs (Intel Xeon).", "Together these used 39 vCPU-minutes."]}}